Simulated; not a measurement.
{"formula": "Sn3O4", "space_group": "P4_2/mbc", "property": "point defect", "of": {"defect": "C on O's site", "site": ["O", "8h", 0.1002, 0.6246, 0]}, "method": {"name": "r²SCAN supercell at one k-point, searched from several starting structures in PBEsol, corrected for its size, and set against HSE06's band edges", "program": "VASP 6.6.1, with our DFT code for the band edges and the permittivity, and pydefect 0.10.1 for the correction", "known_error": "Twenty-four acceptors' levels were 0.26 eV from measured ones on average, and mostly too deep, and localised holes were up to 0.8 eV too deep; formation energies were 0.5 eV off for Schottky and Frenkel pairs, nearly all in halides, and a like calculation of neutral oxygen vacancies was 0.8 eV off."}, "notes": ["O₂ is taken as no richer than at 1000 K and 1 bar, and all else is at 0 K.", "Only the nearest neighbours are listed, so longer bonds may be left out.", "The remaining notes are on the crystal's structure and ground state.", "The gap in r²SCAN is typically 20 to 30% too narrow, by our tests."], "caution": "Some of these results are doubtful; see the notes after them.", "values": {"host_band_gap_eV": 2.35, "stable_charges": [0, -1, -2], "further_charges_may_be_stable": true, "transition_levels": [{"charges": "0/-1", "above_valence_band_eV": null, "below_conduction_band_eV": null}, {"charges": "-1/-2", "above_valence_band_eV": 1.41, "below_conduction_band_eV": 0.94, "kind": "hole localised at the defect"}], "formation_energy_with_fermi_level_at_valence_band_top_eV": {"0": 3.75, "-1": 4.5, "-2": 5.91}, "formation_energy_with_fermi_level_in_mid_gap_eV": 3.33, "growth_for_these_energies": {"favours_the_defect": "most", "chemical_potentials_from_elements_at_0_K_eV": {"C": 0.0, "O": -2.8}, "in_equilibrium_with": ["the phases into which the crystal would decompose, in its place", "elemental C", "elemental Sn", "solid SnO₂ from the Materials Project"]}, "unpaired_electrons": {"0": 0, "-1": 1, "-2": 0}}, "structure": {"cell": {"a": 8.678, "c": 6.222}, "sites": [["Sn", "4d", 0, 0.5, 0.25], ["Sn", "8h", 0.1482, 0.1657, 0], ["O", "8g", 0.3314, 0.8314, 0.25], ["O", "8h", 0.1002, 0.6246, 0]], "relaxed_in": "r²SCAN", "starting_structure": "a guess, made by putting other elements into another crystal's structure, and relaxing or resizing it with learned potentials"}, "ground_state": {"method": "r²SCAN", "program": "our DFT code", "energy_above_hull_meV_per_atom": 38, "magnetic_order": "none"}, "notes_on_the_results": {"notes": ["Charges from 0 to −2 were calculated, in a supercell of 56 atoms whose images lie 10.7 Å apart. There, at one mean-value k-point, away from Γ, VASP relaxed ten defect structures with PBEsol, and then, with r²SCAN, the best at each charge that the defect held. A relaxation stops, often at its first step in the second functional, once it is predicted to gain under 4 meV more in the first or 8 meV in the second, and that gain is counted. One that runs out of steps may have up to 50 meV left. The size correction (after Kumagai and Oba) uses a static permittivity of 11.0 to 14.0 by axis. Of two sites it is on the one that is lowest at a charge of −2, by 0.92 eV in PBEsol. Its other charges were started only there, and on another site its levels may differ.", "Aligned by the mean electrostatic potential, HSE06's valence-band top lies 0.31 eV below r²SCAN's, and its conduction-band bottom 0.21 eV above r²SCAN's, whose gap is 1.84 eV with the supercell's settings. These values leave out spin–orbit coupling, which hardly changes the ground state's gap. Unless it is said below, a deep level stays put while those edges move, so its depth changes by that edge's shift.", "The level (0/−1) isn't settled, since if the localised hole comes out too deep, it comes out too near the valence band. The crossing (0/−2) doesn't depend on that, and lies 1.08 eV above the valence-band top. At the level (−1/−2) the hole is localised on and around one Sn (one with 1 C and 2 O neighbours). Its energy is taken from the orbital that it empties, in the distorted cell with that orbital filled, since r²SCAN would spread it out, and moves with the valence-band top from r²SCAN to HSE06. In our tests holes that spread this far over their neighbours came out 0.2 to 0.3 eV too deep in a cell of the usual size.", "At a charge of −2, it has 4 Sn at 2.12 to 2.27 Å, where O had 3 Sn at 2.08 to 2.21 Å. At a charge of 0, it has 4 Sn at 2.18 to 2.27 Å, where O had 3 Sn at 2.08 to 2.21 Å, and lies 0.4 Å off the site. At a charge of −1 the defect has the localised hole. 29% of its orbital is on one Sn, with 20% on one C, 13% on another Sn and 7% on one O nearby. The first Sn's 2 bonds to O, of 2.17 Å, shorten by 0.06 Å, and its bond to C, of 2.27 Å, lengthens by 0.09 Å.", "These energies put the crystal 38 meV per atom above its competing phases of other formulas, so it is taken as level with them, which narrows the chemical potentials' range or fixes them.", "The following capture's numbers are only for information, and aren't settled, since the carrier is loosely trapped, and in GaN such a one's emission came out 0.8 eV too low. At a charge of −1 the defect can capture an electron from the conduction-band bottom, which frees 0.95 eV. The atoms then move, by 3.9 amu^½ Å in mass-weighted distance, and give 0.57 eV to phonons, so the emission peaks at 0.38 eV. Of that relaxation, 0.22 eV is the correction for the cell's size, mostly for the ions' polarisation beyond it. The motion and its forces are only those within the cell. By the forces that set off that motion, the phonons' mean energy is 41 meV, and so the Huang–Rhys factor is 14. That makes the band 0.36 eV wide at half its height in the cold, and 0.44 eV at 300 K. The two states' parabolas cross 0.06 eV up, which is the classical barrier to capture without light. Any error in HSE06's gap passes into these energies.", "No run was made at a positive charge, since the search stops where PBEsol shows no level of the defect's own for more holes, so such a state isn't ruled out.", "By this method a hole also traps itself in the perfect crystal, by perhaps 0.19 eV, so no more than the rest of its depth binds it to the defect.", "These numbers aren't settled, and are only for information. Counted from the valence-band top, the runs put the level (0/−1) at 0.76 eV."]}, "run_times": {"this_property": ["Our DFT code, r²SCAN single point (28 atoms, 24 k-points): 18 s on 4 vCPUs (AMD EPYC).", "Our DFT code, HSE06 single point with band energies (28 atoms, 36 k-points, bands at 1 k-point): 2.6 min on 16 vCPUs (AMD EPYC).", "Our DFT code, r²SCAN single point with band energies (28 atoms, 54 k-points, bands at 4 k-points): 30 s on 4 vCPUs (AMD EPYC).", "Our DFT code, r²SCAN DFPT Γ-point phonons, permittivity and Born charges with their ground state (28 atoms, 45 k-points, further k-points of its own for the field's response): 2.0 min on 16 vCPUs (AMD EPYC).", "pydefect, finite-size charge corrections, 19 runs: 2 to 5 s each on 4 vCPUs, summing to 59 s.", "Its runs, timed or not, include those on the perfect crystal, and any on an element, but not those behind its hull of competing phases."]}}